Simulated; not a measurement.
{"formula": "BaRuO3", "space_group": "P3m1", "property": "band gap", "method": {"name": "HSE06, without phonons or spin–orbit coupling", "program": "dft", "known_error": "In our one test on a magnet of a 4d or 5d metal HSE06's gap was about 2 eV wider than the measured one, and in 44 magnetic insulators of 3d metals it missed by 0.7 eV on average."}, "notes": ["Whether the gap is direct is judged in the zone of the magnetic cell, which is twice as large as the crystal's primitive cell and folds its bands.", "An atomic sphere holds only a third to three quarters of a 4d or 5d ion's spin.", "The remaining notes are on the crystal's structure and ground state.", "r²SCAN can choose the wrong magnetic order, or give one to a crystal that really has none."], "caution": "Some of these results are doubtful; see the notes after them.", "structure": {"cell": {"a": 5.76, "c": 5.094}, "sites": [["Ba", "1a", 0, 0, 0], ["Ba", "1b", "1/3", "2/3", 0.4937], ["Ru", "1c", "2/3", "1/3", 0.1703], ["Ru", "1c", "2/3", "1/3", 0.6968], ["O", "3d", 0.5068, 0.4932, 0.9312], ["O", "3d", 0.8151, 0.1849, 0.4317]], "relaxed_in": "r²SCAN", "starting_structure": "a calculated one from the Alexandria database"}, "values": {"band_gap_eV": 1.47, "gap_type": "indirect", "least_direct_gap_eV": 1.68, "sizes_of_the_largest_moments_within_atomic_spheres_μB": {"Ru": 0.82, "O": 0.11}}, "ground_state": {"method": "r²SCAN", "program": "dft", "energy_above_hull_meV_per_atom": 27, "band_gap_eV": 0.39, "magnetic_order": "antiferromagnetic", "kind_of_order_is_decided_in_this_method": false}, "notes_on_the_results": {"notes": ["HSE06 can hold up moments and open a false gap in a compound of a 4d or 5d metal that is really a metal, as many ruthenates and molybdates are.", "The remaining notes are on the crystal's structure and ground state.", "The crystal lies 27 meV per atom above another structure of this formula, one from the Materials Project in space group P6_3/mmc.", "The magnetic order is undecided, since the states that were compared may fill their orbitals differently.", "The ground state leaves out spin–orbit coupling, which is strong on Ru, and can change or remove the moments, and with them the order and any gap."]}, "run_times": {"this_property": ["HSE06 single point with band energies (20 atoms, 30 k-points, bands at 5 k-points, spin-polarised): 1.7 min on 16 vCPUs (AMD EPYC)."]}}